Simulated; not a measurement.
{"formula": "C25H30Cl2FeN6O8", "space_group": "P1", "property": "relaxed structure and formation energy", "method": {"name": "r²SCAN+rVV10", "program": "dft", "known_error": "On molecular and organic crystals with hydrogen in our tests, none with a Hubbard U, it put 14 formation energies 0.1 eV per atom below their measured enthalpies, and made volumes 5% too small, on average. Its competing phases and elements may have used any of our builds. Put on one zero, their energies agreed within 0.13 meV per atom in nine of ten, but about one magnetic run in fifty ended in another state."}, "notes": ["DFT took every step of the relaxation. No distortion of lower symmetry was looked for, except any that an order of spins or orbitals brings, so the crystal may be unstable against one.", "The hull is built from a list of measured and predicted phases of these elements, in the same method. Most of those were relaxed by a learned potential and then loosely by DFT, which in a few left the potential's cell as it was.", "In our tests the cohesive energies of 22 transition metals missed by 0.4 eV per atom on average, and a compound carries its elements' errors in proportion.", "The formation energy leaves out zero-point energy, which matters with so much hydrogen.", "The cohesive energy is relative to free atoms, and not to free molecules.", "An organic compound can lie far above the hull and still keep, since its bonds change only over high barriers.", "The groups are judged by their atoms' distances, and leave out bonds to metals.", "A label such as N1 counts that element's sites, in the structure's order.", "Our list of phases has no other structure of this formula, so none was compared.", "In a crystal of molecules, the gap in r²SCAN+rVV10 was typically 35 to 45% narrower than by G₀W₀ in our tests."], "values": {"formation_energy_eV_per_atom": -0.107, "energy_above_hull_meV_per_atom": 431, "cohesive_energy_eV_per_atom": 4.58, "band_gap_eV": 2.39, "gap_is_direct": false, "least_direct_gap_eV": 2.43, "density_g_per_cm3": 1.62, "volume_Å3_per_atom": 9.55, "magnetic_order": "none", "list_of_orders": [{"order": "spins opposed in none of the Fe–Fe pairs at 8.28 Å, none at 9.68 Å and all at 10.44 Å (3.3 μB on Fe)", "energy_meV_per_magnetic_atom": 0.0}, {"order": "spins opposed in none of the Fe–Fe pairs at 8.28 Å, all at 9.68 Å and none at 10.44 Å (3.3 μB on Fe)", "energy_meV_per_magnetic_atom": 0.0}, {"order": "parallel spins (3.3 μB on Fe)", "energy_meV_per_magnetic_atom": 0}, {"order": "spins opposed in all of the Fe–Fe pairs at 8.28 Å, none at 9.68 Å and none at 10.44 Å (3.3 μB on Fe)", "energy_meV_per_magnetic_atom": 0.3}], "covalent_groups_of_non_metals_per_formula_unit": {"C21H24N4": 1, "C2H3N": 2, "ClO4": 2}, "dimensions_of_bonding": 0, "is_polar": true, "nearest_neighbours_Å": {"H–C": 1.08, "N–C": 1.15, "C–C": 1.38, "O–Cl": 1.44, "N–Fe": 1.88}, "neighbours": {"N1, N3 and N6": "2 C at 1.34 to 1.35 Å (119° apart) and 1 Fe at 1.94 to 1.95 Å", "N2": "3 C (1 at 1.48, 1 at 1.49 and 1 at 1.50 Å) and 1 Fe at 1.98 Å", "N4 and N5": "1 C at 1.15 Å and 1 Fe at 1.88 to 1.90 Å (C–N–Fe 171 to 172°)", "H1, H2, H3, H4, H5, H6, H7, H8, H9, H10, H11, H12, H13, H14, H15, H16, H17, H18, H19, H20, H21, H22, H23, H24, H25, H26, H27, H28, H29 and H30": "1 C at 1.08 to 1.09 Å", "Fe": "6 N at 1.88 to 1.98 Å [FeN₆ octahedron, angles 83 to 98°]", "C1, C6 and C22": "1 H at 1.08 Å, 1 N at 1.34 to 1.35 Å and 1 C at 1.39 to 1.40 Å (N–C–C 123°)", "C2, C9 and C25": "2 H at 1.09 Å (107 to 108° apart), 1 N at 1.48 to 1.50 Å and 1 C at 1.49 to 1.50 Å (N–C–C 108 to 112°)", "C3, C10 and C24": "1 N at 1.35 Å and 2 C at 1.39 to 1.50 Å", "C4, C11 and C20": "3 C at 1.39 to 1.50 Å", "C5, C12, C15, C17 and C18": "3 H at 1.09 Å and 1 C at 1.44 to 1.50 Å", "C7, C8, C13, C14, C21 and C23": "1 H at 1.08 to 1.09 Å and 2 C at 1.38 to 1.40 Å (C–C–C 119 to 120°)", "C16 and C19": "1 N at 1.15 Å and 1 C at 1.44 Å (N–C–C 177 to 179°)", "O1, O2, O3, O4, O5, O6, O7 and O8": "1 Cl at 1.44 to 1.46 Å", "Cl1 and Cl2": "4 O at 1.44 to 1.46 Å"}, "lowest_mixture_of_other_formulas": [{"formula": "C", "share_of_atoms": 0.336}, {"formula": "NH3·H2O", "space_group": "Pbca", "share_of_atoms": 0.227, "formation_energy_eV_per_atom": -0.675}, {"formula": "(NH4)2CO3·H2O", "space_group": "Pnma", "share_of_atoms": 0.197, "formation_energy_eV_per_atom": -0.855, "structure_is_from": "OQMD"}, {"formula": "NH4Cl", "space_group": "P-43m", "share_of_atoms": 0.167, "formation_energy_eV_per_atom": -0.706, "structure_is_from": "the Materials Project"}, {"formula": "H2O", "space_group": "R-3", "share_of_atoms": 0.042, "formation_energy_eV_per_atom": -1.067, "structure_is_from": "the Materials Project"}, {"formula": "Fe3O4", "space_group": "Fd-3m", "share_of_atoms": 0.032, "formation_energy_eV_per_atom": -1.677, "structure_is_from": "the Materials Project"}], "energy_above_that_mixture_meV_per_atom": 431}, "structure": {"cell": {"a": 8.282, "b": 9.682, "c": 10.442, "alpha": 63.26, "beta": 67.95, "gamma": 86.24}, "sites": [["N", "1a", 0, 0, 0], ["N", "1a", 0.0134, 0.2925, 0.8122], ["N", "1a", 0.0956, 0.2364, 0.0533], ["N", "1a", 0.6904, 0.1061, 0.0212], ["N", "1a", 0.776, 0.0435, 0.2565], ["N", "1a", 0.8076, 0.3653, 0.0307], ["H", "1a", 0.0126, 0.1279, 0.2929], ["H", "1a", 0.0524, 0.4979, 0.1867], ["H", "1a", 0.0474, 0.587, 0.3033], ["H", "1a", 0.1184, 0.2325, 0.6254], ["H", "1a", 0.1653, 0.1481, 0.4339], ["H", "1a", 0.1883, 0.9527, 0.6781], ["H", "1a", 0.2175, 0.6946, 0.8725], ["H", "1a", 0.2304, 0.4723, 0.6839], ["H", "1a", 0.2489, 0.5793, 0.1678], ["H", "1a", 0.2875, 0.2833, 0.7267], ["H", "1a", 0.274, 0.3382, 0.3503], ["H", "1a", 0.3039, 0.0262, 0.0748], ["H", "1a", 0.3972, 0.1851, 0.3402], ["H", "1a", 0.4401, -0.0105, 0.9166], ["H", "1a", 0.399, 0.8514, 0.1141], ["H", "1a", 0.4633, 0.4819, 0.7937], ["H", "1a", 0.4987, 0.4281, 0.0383], ["H", "1a", 0.4793, 0.8103, 0.5686], ["H", "1a", 0.5054, 0.5245, 0.3424], ["H", "1a", 0.6299, 0.8758, 0.6216], ["H", "1a", 0.6328, 0.7088, 0.2279], ["H", "1a", 0.6813, 0.7295, 0.5582], ["H", "1a", 0.7195, 0.5423, 0.3328], ["H", "1a", 0.7206, 0.7857, 0.9521], ["H", "1a", 0.7227, 0.3082, 0.2633], ["H", "1a", 0.795, 0.3715, 0.7591], ["H", "1a", 0.8446, 0.7184, 0.7338], ["H", "1a", 0.8927, 0.1702, 0.7423], ["H", "1a", 0.9812, 0.5147, 0.6475], ["H", "1a", 0.974, 0.844, 0.2231], ["Fe", "1a", 0.8894, 0.1687, 0.0403], ["C", "1a", 0.0199, 0.862, 0.1043], ["C", "1a", 0.0207, 0.1853, 0.7447], ["C", "1a", 0.0587, 0.0314, 0.8491], ["C", "1a", 0.0964, 0.7472, 0.0651], ["C", "1a", 0.1111, 0.5948, 0.1878], ["C", "1a", 0.1159, 0.2058, 0.1851], ["C", "1a", 0.1409, 0.9247, 0.7998], ["C", "1a", 0.158, 0.781, 0.9088], ["C", "1a", 0.1965, 0.3514, 0.7741], ["C", "1a", 0.22, 0.3332, 0.9153], ["C", "1a", 0.2604, 0.2694, 0.1861], ["C", "1a", 0.275, 0.2327, 0.3362], ["C", "1a", 0.3663, 0.4043, 0.9068], ["C", "1a", 0.3864, 0.3723, 0.0427], ["C", "1a", 0.4199, 0.975, 0.0315], ["C", "1a", 0.5704, 0.0491, 0.0241], ["C", "1a", 0.6177, 0.8352, 0.5433], ["C", "1a", 0.6381, 0.5844, 0.2644], ["C", "1a", 0.7033, 0.9531, 0.3848], ["C", "1a", 0.7081, 0.5517, 0.1275], ["C", "1a", 0.7424, 0.6663, 0.9758], ["C", "1a", 0.7444, 0.4019, 0.1485], ["C", "1a", 0.8103, 0.6294, 0.8529], ["C", "1a", 0.841, 0.4775, 0.8838], ["C", "1a", 0.9067, 0.4211, 0.7633], ["O", "1a", 0.0432, 0.8442, 0.4562], ["O", "1a", 0.2036, 0.7247, 0.6162], ["O", "1a", 0.2349, 0.6632, 0.4132], ["O", "1a", 0.352, 0.9114, 0.354], ["O", "1a", 0.537, 0.1732, 0.5438], ["O", "1a", 0.6068, 0.2774, 0.6856], ["O", "1a", 0.7035, 0.0386, 0.6948], ["O", "1a", 0.831, 0.275, 0.4641], ["Cl", "1a", 0.2089, 0.7867, 0.4589], ["Cl", "1a", 0.6698, 0.1916, 0.5961]], "relaxed_in": "r²SCAN+rVV10", "before_relaxation": {"source": "a measured one from the Crystallography Open Database", "space_group": "P1", "cell": {"a": 8.558, "b": 9.804, "c": 10.667, "alpha": 64.65, "beta": 68.68, "gamma": 87.56}, "sites": [["N", "1a", 0, 0, 0], ["N", "1a", 0.0138, 0.2885, 0.8174], ["N", "1a", 0.0941, 0.2369, 0.0548], ["N", "1a", 0.6929, 0.1034, 0.0184], ["N", "1a", 0.7769, 0.0444, 0.2546], ["N", "1a", 0.8115, 0.3646, 0.0281], ["H", "1a", 0.0291, 0.1434, 0.2759], ["H", "1a", 0.0503, 0.5188, 0.1798], ["H", "1a", 0.0558, 0.6027, 0.2782], ["H", "1a", 0.1157, 0.2214, 0.6486], ["H", "1a", 0.1665, 0.1754, 0.4159], ["H", "1a", 0.1802, 0.9474, 0.7], ["H", "1a", 0.2042, 0.7105, 0.877], ["H", "1a", 0.2109, 0.462, 0.7131], ["H", "1a", 0.228, 0.5895, 0.1594], ["H", "1a", 0.2733, 0.3011, 0.7301], ["H", "1a", 0.2934, 0.3297, 0.3367], ["H", "1a", 0.3218, 0.0021, 0.0902], ["H", "1a", 0.3661, 0.175, 0.3424], ["H", "1a", 0.422, 0.0279, 0.9209], ["H", "1a", 0.4249, 0.8729, 0.0576], ["H", "1a", 0.4485, 0.4599, 0.8204], ["H", "1a", 0.4845, 0.4056, 0.0435], ["H", "1a", 0.4984, 0.8291, 0.5578], ["H", "1a", 0.5085, 0.5646, 0.294], ["H", "1a", 0.6422, 0.8752, 0.6006], ["H", "1a", 0.6615, 0.6989, 0.2173], ["H", "1a", 0.6642, 0.7454, 0.5446], ["H", "1a", 0.6775, 0.5306, 0.3275], ["H", "1a", 0.72, 0.7626, 0.9506], ["H", "1a", 0.7239, 0.3309, 0.2415], ["H", "1a", 0.8146, 0.3735, 0.7556], ["H", "1a", 0.8386, 0.6952, 0.7532], ["H", "1a", 0.9158, 0.1669, 0.7393], ["H", "1a", 0.981, 0.4968, 0.6692], ["H", "1a", 0.9833, 0.8466, 0.2011], ["Fe", "1a", 0.8919, 0.1685, 0.0391], ["C", "1a", 0.021, 0.8657, 0.0989], ["C", "1a", 0.0238, 0.1805, 0.7495], ["C", "1a", 0.0588, 0.0292, 0.8526], ["C", "1a", 0.0953, 0.7527, 0.0595], ["C", "1a", 0.1085, 0.6027, 0.1799], ["C", "1a", 0.1155, 0.2083, 0.1829], ["C", "1a", 0.1378, 0.924, 0.8035], ["C", "1a", 0.1536, 0.7846, 0.9083], ["C", "1a", 0.1903, 0.3519, 0.7821], ["C", "1a", 0.2173, 0.3297, 0.9211], ["C", "1a", 0.2585, 0.2692, 0.1854], ["C", "1a", 0.2724, 0.2342, 0.3331], ["C", "1a", 0.3639, 0.3947, 0.9145], ["C", "1a", 0.3844, 0.3632, 0.0469], ["C", "1a", 0.4232, 0.983, 0.0221], ["C", "1a", 0.5744, 0.0518, 0.0186], ["C", "1a", 0.6205, 0.8423, 0.533], ["C", "1a", 0.632, 0.5901, 0.2511], ["C", "1a", 0.7054, 0.9579, 0.3774], ["C", "1a", 0.7071, 0.5529, 0.1183], ["C", "1a", 0.743, 0.6613, 0.971], ["C", "1a", 0.7453, 0.4055, 0.1419], ["C", "1a", 0.8126, 0.6211, 0.8538], ["C", "1a", 0.8439, 0.4724, 0.8842], ["C", "1a", 0.9102, 0.4134, 0.7673], ["O", "1a", 0.065, 0.8434, 0.4437], ["O", "1a", 0.2066, 0.7337, 0.6069], ["O", "1a", 0.2292, 0.6505, 0.4278], ["O", "1a", 0.361, 0.8942, 0.3536], ["O", "1a", 0.5337, 0.1763, 0.5469], ["O", "1a", 0.6119, 0.2838, 0.6768], ["O", "1a", 0.6973, 0.0498, 0.6904], ["O", "1a", 0.8168, 0.272, 0.4653], ["Cl", "1a", 0.2146, 0.7828, 0.4569], ["Cl", "1a", 0.6641, 0.1963, 0.5946]]}}, "measured": ["Measured at 173 K: a = 8.558 Å, b = 9.804 Å, c = 10.667 Å, α = 64.65°, β = 68.68° and γ = 87.56° (Journal of the American Chemical Society, 2001; COD 4115600). The relaxed volume is 7.9% smaller. In the measured cell, the relaxed fractional coordinates put every atom but H within 0.18 Å of its measured place, and every H within 0.49 Å. A measured place of H is often rough, above all where it was found with X-rays, which hardly see H and put it too near the atom that it is bonded to."], "notes_on_the_results": {"notes": ["Its volume ends 8% smaller than in the measured structure from which it began. The calculation leaves out thermal and zero-point expansion.", "The strongest bonds, judged by their lengths, form separate FeC₂₅N₆H₃₀ and ClO₄ groups, and the shortest contact between those is H–O at 2.24 Å. Between atoms other than H it is C–O at 2.90 Å.", "The formation energy is relative to N₂ molecules, H₂ molecules, ferromagnetic bcc Fe, graphite, O₂ molecules and Cl₂ molecules.", "This is the lowest state found from 14 collinear starts. The list's distances and energies, per Fe, are from rougher runs with fewer k-points, on one structure close to the final one. With the two compared states relaxed and with the full k-points, this state lies 995 meV per Fe below parallel spins. The list leaves out further states, from +0.3 up.", "The band gap is indirect, from Γ to the zone-boundary point k = (0.5, 0, 0). The least direct gap lies at the zone-boundary point k = (0.5, 0, 0.5). Here k is in the reciprocal axes of the conventional cell."]}, "run_times": {"relaxation_and_ground_state": ["The learned potential PET-OMat, first guess at the structure, which DFT may not use (72 atoms): 61 s on 4 vCPUs (Intel Xeon).", "r²SCAN+rVV10 single point, 25 runs: from 23 s (72 atoms, 18 k-points, spin-polarised) to 6.0 min (72 atoms, 64 k-points, spin-polarised) on 16 vCPUs, summing to 42 min.", "r²SCAN+rVV10 relaxation, 12 runs: from 24 s (72 atoms, 18 k-points, 2 steps) to 21 min (144 atoms, 18 k-points, spin-polarised, 16 steps) on 16 vCPUs, summing to 61 min.", "r²SCAN+rVV10 single point with band energies, 3 runs (72 atoms, 18 k-points): from 27 s (bands at 52 k-points) to 39 s (bands at 15 k-points) on 16 vCPUs, summing to 97 s.", "Together these used 28 vCPU-hours."]}}